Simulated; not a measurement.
{"formula": "Nb2RhPt", "space_group": "I4/mmm", "property": "orbital make-up of the electronic states", "method": {"name": "r²SCAN, with Löwdin's projections of the states", "program": "our DFT code", "known_error": "In our tests on 61 crystals, our DFT code and VASP agreed within 0.05 eV on a centre and 1 point on a share nine times in ten, but another choice of orbitals often changes a share by 10 to 60% of itself, and typically moves a centre by 0.1 eV, or by 0.3 for an early metal's d and 0.7 for a metal's p."}, "notes": ["Our DFT code projects the states on free atoms' orbitals, made orthogonal by Löwdin's method, and our own script averages over energy, so counts and shares are approximate.", "A shell's centre is the mean energy of the middle 80% of its filled states, over all its element's atoms, and its marks are the means around their 10% and 90% points. Its count includes its share of the bonds, so a formally empty shell has one too.", "Energies are from the Fermi level, and states are counted down to −12 eV, or −17 for Nb 4d. A shell may have gaps between its marks, so its centre is a mean and needn't be a level. Weight in a distant band can pull a mark far out, and the centre too.", "Densities of states are of both spins, and are converged to about 5%, except beside narrow peaks and in dips. Those at the Fermi level are averaged over about 0.1 eV, so beside a steep edge they take in its tail.", "The rest of the states lies in shells that aren't named, such as most elements' outer s, or in no orbital, as between the atoms. Most metals' empty p shells aren't projected on, so their neighbours' counts and shares take in part of that weight.", "These states are calculated without spin–orbit coupling, which would split Pt 5d."], "values": {"filled_shells": {"Nb 4d": {"electrons_per_atom": 4.2, "centre_eV": -2.47, "lower_mark_eV": -5.4, "upper_mark_eV": -0.4}, "Rh 4d": {"electrons_per_atom": 8.2, "centre_eV": -2.93, "lower_mark_eV": -5.1, "upper_mark_eV": -1.2}, "Pt 5d": {"electrons_per_atom": 8.8, "centre_eV": -4.15, "lower_mark_eV": -5.4, "upper_mark_eV": -1.8}}, "states_at_the_fermi_level_per_eV_per_atom": 0.72, "mean_states_per_eV_per_atom_in_ranges_from_the_fermi_level": {"−1.5 to 0 eV": 0.98, "−0.3 to 0 eV": 0.75, "0 to 0.3 eV": 0.64, "0 to 1.5 eV": 0.71}, "shares_at_the_fermi_level_percent": {"Nb 4d": 67, "Rh 4d": 14, "Pt 5d": 7, "the rest": 12}, "states_at_the_fermi_level_per_eV_per_atom_of_its_element": {"Nb 4d": 0.96, "Rh 4d": 0.4, "Pt 5d": 0.21}}, "structure": {"cell": {"a": 3.987, "c": 7.99}, "sites": [["Nb", "4d", 0, 0.5, 0.25], ["Rh", "2a", 0, 0, 0], ["Pt", "2b", 0, 0, 0.5]], "relaxed_in": "r²SCAN", "starting_structure": "a calculated one from the Alexandria database"}, "ground_state": {"method": "r²SCAN", "program": "our DFT code", "energy_above_hull_meV_per_atom": 0, "magnetic_order": "none"}, "notes_on_the_results": {"notes": ["Within 1.5 eV of the Fermi level the density of states, per eV and atom and averaged over about 0.1 eV, is highest (1.37) at −1.10 eV. Within 1.5 eV of the Fermi level it is lowest (0.53) at +0.35 eV."]}, "run_times": {"this_property": ["Our DFT code, r²SCAN single point with density of states (4 atoms, 10×10×10 k-mesh, 18×18×18 k-mesh for the density of states): 24 s on 4 vCPUs (AMD EPYC)."]}}